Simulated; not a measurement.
{"series": "Core levels of the products of the adsorption of SiH2(NHtBu)2 on metals with adsorbed O", "what_changes": "the metal, with its usual cover of O", "about": "These values are gathered from the members' own records, and the series may have further members that aren't given here. A pair of members is compared in the methods that have both. The methods disagree on it if two put it in opposite orders, each by more than any stated margin, and it's otherwise too close to tell if one is within that margin. Signs are counted likewise. A percentage is null where the mean size is within the margin. Agreement between methods doesn't show that they're right.", "quantities": [{"quantity": "Si 2p3/2 binding energy from the Fermi level, in eV", "methods_and_checks": ["Plane-wave PAW DFT in VASP 6.6.1, as the difference of total energies with and without a core hole, corrected on a surface for the hole's periodic images. Each functional takes the same structure, which r²SCAN+rVV10 in our DFT code relaxed, mostly from a learned potential's proposal. Each element's binding energies are tied to one measured line, so the functionals' agreement on their size shows little, and it's their changes between members that test them. The runs have a frozen core, and on our test molecules r²SCAN's 2p shifts of Al, Si, P and S were on average 6 to 7% larger than all-electron PySCF's, by up to 0.6 eV, and some metals' were off by as large a share or more. A small shift whose initial- and final-state parts nearly cancel can be off by a larger one. A member with unlike atoms of an element gives the sort that its note names. Unless the quantity names an element, that atom can be of another element from one member to the next, as the one that binds comes first. Outside metals each face has its own zero, its vacuum level, so a change of binding energy between faces includes that of their potentials, and spectra wouldn't show it as it stands. Members can differ in their site and coverage, and their own records have the known errors."], "members": [{"member": "Mo(110), with half a layer of O in threefold hollows (2×1)", "note": "2p3/2 of Si in C8H21N2Si, bonded to H and 2 N, and to O of the surface; its sort is unchecked against measurements", "r²SCAN": 101.75, "RPBE": 101.73, "PBEsol": 101.64}, {"member": "Ru(0001), with a quarter layer of O in hcp hollows (2×2)", "note": "2p3/2 of Si in C8H20N2Si, bonded to 2 N, and to O and Ru of the surface; its sort is unchecked against measurements", "r²SCAN": 100.54, "RPBE": 100.53, "PBEsol": 100.51}], "agreement": {"margin": 0.1, "all methods": {"on_each_member's_sign": {"agree": 2, "disagree": 0}, "on_each_pair's_order": {"agree": 1, "disagree": 0}}, "RPBE against r²SCAN": {"on_each_member's_sign": {"agree": 2, "disagree": 0}, "on_each_pair's_order": {"agree": 1, "disagree": 0}, "mean_difference": -0.015, "mean_absolute_difference_as_percent_of_the_mean_size": 0.0, "mean_absolute_difference_in_changes_between_members_as_percent_of_their_mean_size": 0.8}, "PBEsol against r²SCAN": {"on_each_member's_sign": {"agree": 2, "disagree": 0}, "on_each_pair's_order": {"agree": 1, "disagree": 0}, "mean_difference": -0.07, "mean_absolute_difference_as_percent_of_the_mean_size": 0.1, "mean_absolute_difference_in_changes_between_members_as_percent_of_their_mean_size": 6.6}}}, {"quantity": "shift from free SiH2(NHtBu)2's Si bonded to 2 H and 2 N, in eV", "methods_and_checks": ["Plane-wave PAW DFT in VASP 6.6.1, as the difference of total energies with and without a core hole, corrected on a surface for the hole's periodic images. Each functional takes the same structure, which r²SCAN+rVV10 in our DFT code relaxed, mostly from a learned potential's proposal. Each element's binding energies are tied to one measured line, so the functionals' agreement on their size shows little, and it's their changes between members that test them. The runs have a frozen core, and on our test molecules r²SCAN's 2p shifts of Al, Si, P and S were on average 6 to 7% larger than all-electron PySCF's, by up to 0.6 eV, and some metals' were off by as large a share or more. A small shift whose initial- and final-state parts nearly cancel can be off by a larger one. A member with unlike atoms of an element gives the sort that its note names. Unless the quantity names an element, that atom can be of another element from one member to the next, as the one that binds comes first. Outside metals each face has its own zero, its vacuum level, so a change of binding energy between faces includes that of their potentials, and spectra wouldn't show it as it stands. Members can differ in their site and coverage, and their own records have the known errors."], "members": [{"member": "Mo(110), with half a layer of O in threefold hollows (2×1)", "note": "2p3/2 of Si in C8H21N2Si, bonded to H and 2 N, and to O of the surface; counted from free SiH2(NHtBu)2's Si bonded to 2 H and 2 N; its sort is unchecked against measurements", "r²SCAN": 0.57, "RPBE": 0.46, "PBEsol": 0.58}, {"member": "Ru(0001), with a quarter layer of O in hcp hollows (2×2)", "note": "2p3/2 of Si in C8H20N2Si, bonded to 2 N, and to O and Ru of the surface; counted from free SiH2(NHtBu)2's Si bonded to 2 H and 2 N; its sort is unchecked against measurements", "r²SCAN": -0.52, "RPBE": -0.61, "PBEsol": -0.4}], "agreement": {"margin": 0.1, "all methods": {"on_each_member's_sign": {"agree": 2, "disagree": 0}, "on_each_pair's_order": {"agree": 1, "disagree": 0}}, "RPBE against r²SCAN": {"on_each_member's_sign": {"agree": 2, "disagree": 0}, "on_each_pair's_order": {"agree": 1, "disagree": 0}, "mean_difference": -0.1, "mean_absolute_difference_as_percent_of_the_mean_size": 18.3, "mean_absolute_difference_in_changes_between_members_as_percent_of_their_mean_size": 1.8}, "PBEsol against r²SCAN": {"on_each_member's_sign": {"agree": 2, "disagree": 0}, "on_each_pair's_order": {"agree": 1, "disagree": 0}, "mean_difference": 0.065, "mean_absolute_difference_as_percent_of_the_mean_size": 11.9, "mean_absolute_difference_in_changes_between_members_as_percent_of_their_mean_size": 10.1}}}, {"quantity": "N 1s binding energy from the Fermi level, in eV", "methods_and_checks": ["Plane-wave PAW DFT in VASP 6.6.1, as the difference of total energies with and without a core hole, corrected on a surface for the hole's periodic images. Each functional takes the same structure, which r²SCAN+rVV10 in our DFT code relaxed, mostly from a learned potential's proposal. Each element's binding energies are tied to one measured line, so the functionals' agreement on their size shows little, and it's their changes between members that test them. The runs have a frozen core, and on our test molecules r²SCAN's 2p shifts of Al, Si, P and S were on average 6 to 7% larger than all-electron PySCF's, by up to 0.6 eV, and some metals' were off by as large a share or more. A small shift whose initial- and final-state parts nearly cancel can be off by a larger one. A member with unlike atoms of an element gives the sort that its note names. Unless the quantity names an element, that atom can be of another element from one member to the next, as the one that binds comes first. Outside metals each face has its own zero, its vacuum level, so a change of binding energy between faces includes that of their potentials, and spectra wouldn't show it as it stands. Members can differ in their site and coverage, and their own records have the known errors."], "members": [{"member": "Mo(110), with half a layer of O in threefold hollows (2×1)", "note": "1s of N in C8H21N2Si, bonded to H, C and Si; the mean of 1 at 398.50 and 1 at 398.54 in r²SCAN; its sort is unchecked against measurements", "r²SCAN": 398.52, "RPBE": 398.57, "PBEsol": 398.61}, {"member": "Ru(0001), with a quarter layer of O in hcp hollows (2×2)", "note": "1s of N in C8H20N2Si, bonded to H, C and Si, and to Ru of the surface; its sort is unchecked against measurements", "r²SCAN": 398.28, "RPBE": 398.34, "PBEsol": 398.41}], "agreement": {"margin": 0.1, "all methods": {"on_each_member's_sign": {"agree": 2, "disagree": 0}, "on_each_pair's_order": {"agree": 1, "disagree": 0}}, "RPBE against r²SCAN": {"on_each_member's_sign": {"agree": 2, "disagree": 0}, "on_each_pair's_order": {"agree": 1, "disagree": 0}, "mean_difference": 0.055, "mean_absolute_difference_as_percent_of_the_mean_size": 0.0, "mean_absolute_difference_in_changes_between_members_as_percent_of_their_mean_size": 4.2}, "PBEsol against r²SCAN": {"on_each_member's_sign": {"agree": 2, "disagree": 0}, "on_each_pair's_order": {"agree": 1, "disagree": 0}, "mean_difference": 0.11, "mean_absolute_difference_as_percent_of_the_mean_size": 0.0, "mean_absolute_difference_in_changes_between_members_as_percent_of_their_mean_size": 16.7}}}, {"quantity": "shift from free SiH2(NHtBu)2's N bonded to H, C and Si, in eV", "methods_and_checks": ["Plane-wave PAW DFT in VASP 6.6.1, as the difference of total energies with and without a core hole, corrected on a surface for the hole's periodic images. Each functional takes the same structure, which r²SCAN+rVV10 in our DFT code relaxed, mostly from a learned potential's proposal. Each element's binding energies are tied to one measured line, so the functionals' agreement on their size shows little, and it's their changes between members that test them. The runs have a frozen core, and on our test molecules r²SCAN's 2p shifts of Al, Si, P and S were on average 6 to 7% larger than all-electron PySCF's, by up to 0.6 eV, and some metals' were off by as large a share or more. A small shift whose initial- and final-state parts nearly cancel can be off by a larger one. A member with unlike atoms of an element gives the sort that its note names. Unless the quantity names an element, that atom can be of another element from one member to the next, as the one that binds comes first. Outside metals each face has its own zero, its vacuum level, so a change of binding energy between faces includes that of their potentials, and spectra wouldn't show it as it stands. Members can differ in their site and coverage, and their own records have the known errors."], "members": [{"member": "Mo(110), with half a layer of O in threefold hollows (2×1)", "note": "1s of N in C8H21N2Si, bonded to H, C and Si; the mean of 1 at 0.03 and 1 at 0.08 in r²SCAN; counted from free SiH2(NHtBu)2's N bonded to H, C and Si; its sort is unchecked against measurements", "r²SCAN": 0.06, "RPBE": -0.01, "PBEsol": 0.1}, {"member": "Ru(0001), with a quarter layer of O in hcp hollows (2×2)", "note": "1s of N in C8H20N2Si, bonded to H, C and Si, and to Ru of the surface; counted from free SiH2(NHtBu)2's N bonded to H, C and Si; its sort is unchecked against measurements", "r²SCAN": -0.06, "RPBE": -0.13, "PBEsol": 0.05}], "agreement": {"margin": 0.1, "all methods": {"on_each_member's_sign": {"agree": 0, "disagree": 0, "too_close_to_tell": 2}, "on_each_pair's_order": {"agree": 0, "disagree": 0, "too_close_to_tell": 1}}, "RPBE against r²SCAN": {"on_each_member's_sign": {"agree": 0, "disagree": 0, "too_close_to_tell": 2}, "on_each_pair's_order": {"agree": 1, "disagree": 0}, "mean_difference": -0.07, "mean_absolute_difference_as_percent_of_the_mean_size": null, "mean_absolute_difference_in_changes_between_members_as_percent_of_their_mean_size": 0.0}, "PBEsol against r²SCAN": {"on_each_member's_sign": {"agree": 0, "disagree": 0, "too_close_to_tell": 2}, "on_each_pair's_order": {"agree": 0, "disagree": 0, "too_close_to_tell": 1}, "mean_difference": 0.075, "mean_absolute_difference_as_percent_of_the_mean_size": null, "mean_absolute_difference_in_changes_between_members_as_percent_of_their_mean_size": 58.3}}}, {"quantity": "C 1s binding energy from the Fermi level, in eV", "methods_and_checks": ["Plane-wave PAW DFT in VASP 6.6.1, as the difference of total energies with and without a core hole, corrected on a surface for the hole's periodic images. Each functional takes the same structure, which r²SCAN+rVV10 in our DFT code relaxed, mostly from a learned potential's proposal. Each element's binding energies are tied to one measured line, so the functionals' agreement on their size shows little, and it's their changes between members that test them. The runs have a frozen core, and on our test molecules r²SCAN's 2p shifts of Al, Si, P and S were on average 6 to 7% larger than all-electron PySCF's, by up to 0.6 eV, and some metals' were off by as large a share or more. A small shift whose initial- and final-state parts nearly cancel can be off by a larger one. A member with unlike atoms of an element gives the sort that its note names. Unless the quantity names an element, that atom can be of another element from one member to the next, as the one that binds comes first. Outside metals each face has its own zero, its vacuum level, so a change of binding energy between faces includes that of their potentials, and spectra wouldn't show it as it stands. Members can differ in their site and coverage, and their own records have the known errors."], "members": [{"member": "Mo(110), with half a layer of O in threefold hollows (2×1)", "note": "1s of C in C8H21N2Si, bonded to N and 3 C; its sort is unchecked against measurements", "r²SCAN": 286.33, "RPBE": 286.4, "PBEsol": 286.4}, {"member": "Ru(0001), with a quarter layer of O in hcp hollows (2×2)", "note": "1s of C in C8H20N2Si, bonded to N and 3 C; the mean of 1 at 285.77 and 1 at 285.91 in r²SCAN; its sort is unchecked against measurements", "r²SCAN": 285.84, "RPBE": 285.88, "PBEsol": 285.91}], "agreement": {"margin": 0.1, "all methods": {"on_each_member's_sign": {"agree": 2, "disagree": 0}, "on_each_pair's_order": {"agree": 1, "disagree": 0}}, "RPBE against r²SCAN": {"on_each_member's_sign": {"agree": 2, "disagree": 0}, "on_each_pair's_order": {"agree": 1, "disagree": 0}, "mean_difference": 0.055, "mean_absolute_difference_as_percent_of_the_mean_size": 0.0, "mean_absolute_difference_in_changes_between_members_as_percent_of_their_mean_size": 6.1}, "PBEsol against r²SCAN": {"on_each_member's_sign": {"agree": 2, "disagree": 0}, "on_each_pair's_order": {"agree": 1, "disagree": 0}, "mean_difference": 0.07, "mean_absolute_difference_as_percent_of_the_mean_size": 0.0, "mean_absolute_difference_in_changes_between_members_as_percent_of_their_mean_size": 0.0}}}, {"quantity": "shift from free SiH2(NHtBu)2's C bonded to N and 3 C, in eV", "methods_and_checks": ["Plane-wave PAW DFT in VASP 6.6.1, as the difference of total energies with and without a core hole, corrected on a surface for the hole's periodic images. Each functional takes the same structure, which r²SCAN+rVV10 in our DFT code relaxed, mostly from a learned potential's proposal. Each element's binding energies are tied to one measured line, so the functionals' agreement on their size shows little, and it's their changes between members that test them. The runs have a frozen core, and on our test molecules r²SCAN's 2p shifts of Al, Si, P and S were on average 6 to 7% larger than all-electron PySCF's, by up to 0.6 eV, and some metals' were off by as large a share or more. A small shift whose initial- and final-state parts nearly cancel can be off by a larger one. A member with unlike atoms of an element gives the sort that its note names. Unless the quantity names an element, that atom can be of another element from one member to the next, as the one that binds comes first. Outside metals each face has its own zero, its vacuum level, so a change of binding energy between faces includes that of their potentials, and spectra wouldn't show it as it stands. Members can differ in their site and coverage, and their own records have the known errors."], "members": [{"member": "Mo(110), with half a layer of O in threefold hollows (2×1)", "note": "1s of C in C8H21N2Si, bonded to N and 3 C; counted from free SiH2(NHtBu)2's C bonded to N and 3 C; its sort is unchecked against measurements", "r²SCAN": 0.02, "RPBE": -0.03, "PBEsol": 0.04}, {"member": "Ru(0001), with a quarter layer of O in hcp hollows (2×2)", "note": "1s of C in C8H20N2Si, bonded to N and 3 C; the mean of 1 at -0.42 and 1 at -0.29 in r²SCAN; counted from free SiH2(NHtBu)2's C bonded to N and 3 C; its sort is unchecked against measurements", "r²SCAN": -0.35, "RPBE": -0.43, "PBEsol": -0.3}], "agreement": {"margin": 0.1, "all methods": {"on_each_member's_sign": {"agree": 1, "disagree": 0, "too_close_to_tell": 1}, "on_each_pair's_order": {"agree": 1, "disagree": 0}}, "RPBE against r²SCAN": {"on_each_member's_sign": {"agree": 1, "disagree": 0, "too_close_to_tell": 1}, "on_each_pair's_order": {"agree": 1, "disagree": 0}, "mean_difference": -0.065, "mean_absolute_difference_as_percent_of_the_mean_size": 35.1, "mean_absolute_difference_in_changes_between_members_as_percent_of_their_mean_size": 8.1}, "PBEsol against r²SCAN": {"on_each_member's_sign": {"agree": 1, "disagree": 0, "too_close_to_tell": 1}, "on_each_pair's_order": {"agree": 1, "disagree": 0}, "mean_difference": 0.035, "mean_absolute_difference_as_percent_of_the_mean_size": 18.9, "mean_absolute_difference_in_changes_between_members_as_percent_of_their_mean_size": 8.1}}}, {"quantity": "shift from free SiH2(NHtBu)2's C bonded to 3 H and C, in eV", "methods_and_checks": ["Plane-wave PAW DFT in VASP 6.6.1, as the difference of total energies with and without a core hole, corrected on a surface for the hole's periodic images. Each functional takes the same structure, which r²SCAN+rVV10 in our DFT code relaxed, mostly from a learned potential's proposal. Each element's binding energies are tied to one measured line, so the functionals' agreement on their size shows little, and it's their changes between members that test them. The runs have a frozen core, and on our test molecules r²SCAN's 2p shifts of Al, Si, P and S were on average 6 to 7% larger than all-electron PySCF's, by up to 0.6 eV, and some metals' were off by as large a share or more. A small shift whose initial- and final-state parts nearly cancel can be off by a larger one. A member with unlike atoms of an element gives the sort that its note names. Unless the quantity names an element, that atom can be of another element from one member to the next, as the one that binds comes first. Outside metals each face has its own zero, its vacuum level, so a change of binding energy between faces includes that of their potentials, and spectra wouldn't show it as it stands. Members can differ in their site and coverage, and their own records have the known errors."], "members": [{"member": "Mo(110), with half a layer of O in threefold hollows (2×1)", "note": "1s of C in C8H21N2Si, bonded to 3 H and C; counted from free SiH2(NHtBu)2's C bonded to 3 H and C; its sort is unchecked against measurements", "r²SCAN": -0.45, "RPBE": -0.51, "PBEsol": -0.42}, {"member": "Ru(0001), with a quarter layer of O in hcp hollows (2×2)", "note": "1s of C in C8H20N2Si, bonded to 3 H and C; the mean of 5 at -0.45 and 1 at -0.63 in r²SCAN; counted from free SiH2(NHtBu)2's C bonded to 3 H and C; its sort is unchecked against measurements", "r²SCAN": -0.48, "RPBE": -0.55, "PBEsol": -0.42}], "agreement": {"margin": 0.1, "all methods": {"on_each_member's_sign": {"agree": 2, "disagree": 0}, "on_each_pair's_order": {"agree": 0, "disagree": 0, "too_close_to_tell": 1}}, "RPBE against r²SCAN": {"on_each_member's_sign": {"agree": 2, "disagree": 0}, "on_each_pair's_order": {"agree": 0, "disagree": 0, "too_close_to_tell": 1}, "mean_difference": -0.065, "mean_absolute_difference_as_percent_of_the_mean_size": 14.0, "mean_absolute_difference_in_changes_between_members_as_percent_of_their_mean_size": null}, "PBEsol against r²SCAN": {"on_each_member's_sign": {"agree": 2, "disagree": 0}, "on_each_pair's_order": {"agree": 0, "disagree": 0, "too_close_to_tell": 1}, "mean_difference": 0.045, "mean_absolute_difference_as_percent_of_the_mean_size": 9.7, "mean_absolute_difference_in_changes_between_members_as_percent_of_their_mean_size": null}}}, {"quantity": "shift from the substrate's own line, of a surface atom that the species has changed, in eV", "methods_and_checks": ["Plane-wave PAW DFT in VASP 6.6.1, as the difference of total energies with and without a core hole, corrected on a surface for the hole's periodic images. Each functional takes the same structure, which r²SCAN+rVV10 in our DFT code relaxed, mostly from a learned potential's proposal. Each element's binding energies are tied to one measured line, so the functionals' agreement on their size shows little, and it's their changes between members that test them. The runs have a frozen core, and on our test molecules r²SCAN's 2p shifts of Al, Si, P and S were on average 6 to 7% larger than all-electron PySCF's, by up to 0.6 eV, and some metals' were off by as large a share or more. A small shift whose initial- and final-state parts nearly cancel can be off by a larger one. A member with unlike atoms of an element gives the sort that its note names. Unless the quantity names an element, that atom can be of another element from one member to the next, as the one that binds comes first. Outside metals each face has its own zero, its vacuum level, so a change of binding energy between faces includes that of their potentials, and spectra wouldn't show it as it stands. Members can differ in their site and coverage, and their own records have the known errors."], "members": [{"member": "Mo(110), with half a layer of O in threefold hollows (2×1)", "note": "3d5/2 of surface Mo bonded to O, H and 10 Mo; its sort is unchecked against measurements", "r²SCAN": 0.1, "RPBE": 0.06, "PBEsol": 0.05}, {"member": "Ru(0001), with a quarter layer of O in hcp hollows (2×2)", "note": "3d5/2 of surface Ru bonded to 9 Ru, and to N of the species; its sort is unchecked against measurements", "r²SCAN": -0.09, "RPBE": -0.09, "PBEsol": -0.08}], "agreement": {"margin": 0.1, "all methods": {"on_each_member's_sign": {"agree": 0, "disagree": 0, "too_close_to_tell": 2}, "on_each_pair's_order": {"agree": 1, "disagree": 0}}, "RPBE against r²SCAN": {"on_each_member's_sign": {"agree": 0, "disagree": 0, "too_close_to_tell": 2}, "on_each_pair's_order": {"agree": 1, "disagree": 0}, "mean_difference": -0.02, "mean_absolute_difference_as_percent_of_the_mean_size": null, "mean_absolute_difference_in_changes_between_members_as_percent_of_their_mean_size": 21.1}, "PBEsol against r²SCAN": {"on_each_member's_sign": {"agree": 0, "disagree": 0, "too_close_to_tell": 2}, "on_each_pair's_order": {"agree": 1, "disagree": 0}, "mean_difference": -0.02, "mean_absolute_difference_as_percent_of_the_mean_size": null, "mean_absolute_difference_in_changes_between_members_as_percent_of_their_mean_size": 31.6}}}]}